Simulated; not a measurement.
{"material": "amorphous InGaZnO₄", "defect": "Ga in place of Zn", "method": "These results are calculated by density functional theory, in the hybrid HSE06 unless a key names another functional. The film is modelled by 6 periodic cells, with no surface, which were chosen from 8 for a low energy and a wide gap. First the learned potential PET-MAD-S 1.6 quenched them from the melt at about 60 K/ps, with springs to keep hot anions from pairing. r²SCAN then aged each by keeping whichever of over 100 local disturbances lowered it, and r²SCAN+rVV10 relaxed it to zero stress. Plain r²SCAN then relaxed its atoms once more. Each site is a random Zn atom of a cell. The film only relaxes about the defect, and isn't melted or annealed with it, so an impurity that was there during growth may be bonded otherwise. Our plane-wave PAW DFT code relaxed each charge at fixed volume and spin, first in r²SCAN (500 eV) from distorted starts and from the neighbouring charges' structures, and then in HSE06 (450 eV) from the best of those, at the k-point (¼, ¼, ¼), with Γ too for the band edges. Spin–orbit coupling and zero-point motion are left out. Charged cells have Kumagai and Oba's correction, and vertical levels that of Gake et al., both in our own code, with the film's dielectric constants from perturbation theory in r²SCAN, at Γ in one to three of its cells.", "known_error": "In our tests, mostly on vacancies, H and main-group guests in oxides and nitrides, a site's thermodynamic level in HSE06 moved by 0.05 eV in VASP at the same structures (root mean square), by 0.2 in a cell four times as large, and by 0.2 with 60% more starts, which moved a mean of six sites by 0.1. Most hardly moved, and a few by 1 eV or more. Those starts moved HSE06's vertical levels by 0.4 eV, and formation energies in both HSE06 and r²SCAN by 0.2, apart from two sites in Si₃N₄. Where we compared them, HSE06's gaps of such cells lay from about 1.5 eV under measured ones (SiO₂ and AlN) to about 1 over (Nb₂O₅), so whether a level near an edge is in a real film's gap isn't settled.", "check_against_measurements": "In HSE06, eleven vertical levels in amorphous oxides were 0.9 eV from measured absorption, photoemission and detrapping energies (root mean square), which misses our bar of 0.6, though an absorption also has the attraction that these leave out. The error in a change was 1.2 eV, against 2.1 for predicting none. HSE06's thermodynamic levels in two silicate glasses failed against redox potentials in melts: under 80% of pairs were in order, and changes were worse than predicting none. A melt compensates each charge and these cells don't, and the errors follow the defect's charge, by about 1 eV for each unit.", "definitions": "A level is the Fermi level at which two relaxed charges are equal in energy, whatever barrier lies between them. A vertical level keeps the atoms of its first charge, and has no attraction between electron and hole. Each method's edges are its own highest filled and lowest empty levels of the same cell with nothing added. They can be tail states, and they and the film's own traps can lie on the miscoordinated atoms that a fast quench leaves. U is the level at which a charge gains an electron less that at which it loses one. It is given only at sites where every carrier is on or beside the defect, and the spin on the Ga changes in both steps with no bond between anions made or broken, so its mean needn't be the difference of the mean levels. A carrier counts as spread if under about half of it lies in a sphere of 15 atoms' volume. So small a cell can't hold a shallow, hydrogen-like state. A state with no unpaired electron is spin-restricted. Each method has its own state of each charge, which is the lowest that it found, except that one with a spread carrier has to be 0.7 eV lower to count, and one with a carrier trapped elsewhere 0.5 eV. Charges that weren't tried can be lower, as the film itself can trap further carriers. A bond is any contact within 0.45 Å of the covalent radii's sum that no third atom bridges at over 80°. Formation energies have the Fermi level at the method's own valence edge, and exchange atoms with α-Ga and hcp Zn. They leave out what the glass itself gained, where undoing the defect shows a gain. If the Ga held all the change, its formal valence would be the charge plus 2.", "charges_tried": ["+1", "0", "−1"], "sites": 6, "levels": [{"charges": "+1/0", "above_valence_edge_in_hse06_ev": null, "below_conduction_edge_in_hse06_ev": null, "above_valence_edge_by_site_in_hse06_ev": [null, null, null, null, null, null], "notes_on_hse06": ["At all 6 sites there is no value, as a carrier is spread over the cell at charge 0."]}, {"charges": "0/−1", "above_valence_edge_in_hse06_ev": null, "below_conduction_edge_in_hse06_ev": null, "above_valence_edge_by_site_in_hse06_ev": [null, null, null, null, null, null], "notes_on_hse06": ["At 5 of the 6 sites there is no value, as a carrier is spread over the cell at charge 0 and −1.", "At 1 of the 6 sites there is no value, as a carrier is spread over the cell at charge 0."]}, {"charges": "+1/−1", "above_valence_edge_in_hse06_ev": {"mean": 3.07, "sites": 1}, "below_conduction_edge_in_hse06_ev": {"mean": -0.37, "sites": 1}, "above_valence_edge_by_site_in_hse06_ev": [null, null, 3.07, null, null, null], "above_valence_edge_in_r2scan_ev": {"mean": 2.15, "sites": 1}, "notes_on_hse06": ["At 5 of the 6 sites there is no value, as a carrier is spread over the cell at charge −1.", "At 1 of the 6 sites it lies above the conduction edge, so charge −1 is at best metastable.", "At 1 of the 6 sites a carrier lies mainly on the film's atoms beyond the defect's first neighbours at charge −1, in a trap that the film has anyway or that the defect made."]}], "states_in_hse06": [{"charge": "+1", "sites_where_it_is_the_lowest_of_the_charges_tried_somewhere_in_the_gap": 6, "sites_by_unpaired_electrons": {"0": 6}, "bonds_of_the_added_Ga": {"O": {"mean_number": 4.5, "mean_length_angstrom": 1.92}}, "formation_energy_in_r2scan_ev": {"mean": -2.43, "standard_deviation": 0.11, "sites": 6}}, {"charge": "0", "sites_by_where_its_carriers_lie": {"some spread over the cell": 6}, "sites_where_it_is_the_lowest_of_the_charges_tried_somewhere_in_the_gap": 0}, {"charge": "−1", "sites_by_where_its_carriers_lie": {"some spread over the cell": 5, "some trapped elsewhere in the film": 1}, "sites_where_it_is_the_lowest_of_the_charges_tried_somewhere_in_the_gap": 0, "sites_by_unpaired_electrons": {"0": 1}, "bonds_of_the_added_Ga": {"O": {"mean_number": 4.0, "mean_length_angstrom": 1.84}}, "formation_energy_in_r2scan_ev": {"mean": 2.0, "sites": 1}}], "film": {"cells": 6, "atoms_in_a_cell": {"Ga": 15, "In": 15, "O": 60, "Zn": 15}, "atoms_of_all_its_cells_by_number_of_bonds_in_r2scan": {"Ga": {"4": 48, "5": 37, "6": 5}, "In": {"5": 43, "6": 47}, "O": {"2": 1, "3": 147, "4": 210, "5": 2}, "Zn": {"3": 1, "4": 60, "5": 28, "6": 1}}, "density_in_r2scan_rvv10_g_per_cm3": 6.09, "static_dielectric_constant_in_r2scan": 12.78, "electronic_dielectric_constant_in_r2scan": 4.14, "gap_in_hse06_ev": 2.69, "gap_in_r2scan_ev": 1.5, "cells_found_to_trap_one_hole_stably_with_nothing_added_in_hse06": "6 of 6", "level_of_that_hole_above_valence_edge_in_hse06_ev": {"mean": 0.62, "standard_deviation": 0.11, "sites": 6}, "cells_found_to_trap_one_electron_stably_with_nothing_added_in_hse06": "0 of 6"}, "run_times": ["a batch of r²SCAN relaxations in our DFT code, 73 runs (105 atoms): 16 to 884 s each on 16 vCPUs (AMD EPYC).", "a batch of r²SCAN single points in our DFT code, 6 runs (105 atoms): 10 to 14 s each on 16 vCPUs (AMD EPYC).", "a batch of HSE06 relaxations in our DFT code, 31 runs (105 atoms): 66 to 798 s each on 16 vCPUs (AMD EPYC).", "a batch of HSE06 single points in our DFT code, 6 runs (105 atoms): 35 to 43 s each on 16 vCPUs (AMD EPYC)."]}